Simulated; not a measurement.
{"formula": "HgS", "space_group": "F-43m", "property": "band gap", "method": {"name": "HSE06, without phonons or spin–orbit coupling, but for the values that name the coupling", "program": "dft"}, "notes": ["The change that spin–orbit coupling makes to the gap is from HSE06 made self-consistent with it.", "The remaining notes are on the crystal's structure and ground state.", "A real form can lie above another if it is made at high pressure or temperature. DFT can also misrank two forms, as r²SCAN puts rutile above anatase, and hcp Co above bcc."], "caution": "Some of these results are doubtful; see the notes after them.", "structure": {"cell": {"a": 5.895}, "sites": [["Hg", "4a", 0, 0, 0], ["S", "4c", 0.25, 0.25, 0.25]], "relaxed_in": "r²SCAN+rVV10", "starting_structure": "a measured one from the Crystallography Open Database"}, "values": {"band_gap_eV": 0.39, "gap_type": "direct", "valence_top_at": "Γ", "conduction_bottom_at": "Γ", "least_direct_gap_eV": 0.39, "band_gap_with_spin_orbit_eV": 0.34, "least_direct_gap_with_spin_orbit_eV": 0.34}, "measured": ["Measured on HgS (F-43m): optical gap 0.54 eV (film, absorption edge from transmission and reflection)."], "ground_state": {"method": "r²SCAN+rVV10", "program": "dft", "energy_above_hull_meV_per_atom": 42, "band_gap_eV": 0.0, "band_gap_with_spin_orbit_eV": 0.0, "magnetic_order": "none"}, "notes_on_the_results": {"notes": ["In so narrow a gap the coupling may have inverted the bands, which this calculation doesn't check.", "The remaining notes are on the crystal's structure and ground state.", "The crystal lies 42 meV per atom above another structure of this formula, a measured one (COD 9012082) in space group P3_221.", "The ground state's bands, in r²SCAN+rVV10, touch or overlap only slightly, and that functional can close a real gap."], "on_the_method": {"known_error": "In our tests on 27 semiconductors to which it gave under 1 eV, HSE06 missed the measured gap by 0.2 eV on average."}}, "run_times": {"this_property": ["HSE06 single point (2 atoms, 7×7×7 k-mesh): 6 s on 16 vCPUs (AMD EPYC).", "HSE06 single point with band energies, 2 runs (2 atoms, 7×7×7 k-mesh, bands at 2 k-points): 7 to 19 s each on 16 vCPUs.", "HSE06+SOC single point with band energies, 3 runs (2 atoms, 7×7×7 k-mesh): from 18 s (bands at 1 k-point) to 30 s (bands at 2 k-points) on 16 vCPUs (AMD EPYC), summing to 75 s.", "Together these used 29 vCPU-minutes."]}}